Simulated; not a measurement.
{"formula": "KNaGa2Cl8", "space_group": "R-3", "property": "electric field gradients and quadrupole couplings", "method": {"name": "r²SCAN+rVV10", "program": "dft", "known_error": "In our tests on 74 crystals, 83 quadrupole couplings of various elements lay typically 10% from the measured ones, and within 25% four times in five, though small ones can be far off."}, "notes": ["The gradients are for atoms at rest. Vzz is the tensor's principal value of largest size. A coupling is the size of eQVzz/h, for the isotope's tabulated quadrupole moment Q (Stone, IAEA, INDC(NDS)-0833, 2021). A site's number counts its element's sites in the structure's order.", "The remaining notes are on the crystal's structure and ground state.", "The gap of a halide in r²SCAN+rVV10 is typically 25 to 35% too narrow, by our tests."], "structure": {"cell": {"a": 6.355, "c": 26.858}, "sites": [["K", "3a", 0, 0, 0], ["Na", "3b", 0, 0, 0.5], ["Ga", "6c", 0, 0, 0.2523], ["Cl", "6c", 0, 0, 0.3334], ["Cl", "18f", -0.0065, 0.3542, 0.4394]], "relaxed_in": "r²SCAN+rVV10", "starting_structure": "a calculated one from the Alexandria database"}, "values": {"sites": {"K": {"Vzz_1e21_V_per_m2": -0.42, "asymmetry": 0.0, "isotope": "39K", "quadrupole_coupling_size_MHz": 0.616, "highest_NQR_line_MHz": 0.308}, "Na": {"Vzz_1e21_V_per_m2": -0.085, "asymmetry": 0.0, "isotope": "23Na", "quadrupole_coupling_size_MHz": 0.213, "highest_NQR_line_MHz": 0.107}, "Ga": {"Vzz_1e21_V_per_m2": -0.28, "asymmetry": 0.0, "isotope": "69Ga", "quadrupole_coupling_size_MHz": 1.14, "highest_NQR_line_MHz": 0.569}, "Cl1": {"Vzz_1e21_V_per_m2": 16.5, "asymmetry": 0.0, "Vzz_axis": "along c (towards a neighbouring Ga)", "isotope": "35Cl", "quadrupole_coupling_size_MHz": 32.6, "highest_NQR_line_MHz": 16.3}, "Cl2": {"Vzz_1e21_V_per_m2": 16.9, "asymmetry": 0.23, "Vzz_axis": "towards a neighbouring Ga", "isotope": "35Cl", "quadrupole_coupling_size_MHz": 33.3, "highest_NQR_line_MHz": 16.8}}}, "ground_state": {"method": "r²SCAN+rVV10", "program": "dft", "energy_above_hull_meV_per_atom": 4, "magnetic_order": "none"}, "notes_on_the_results": {"notes": ["By Löwdin's projections, Cl1's p orbital along the axis of Vzz holds 1.62 electrons, and the two across it 1.92 each on average; Cl2's p orbital along the axis of Vzz holds 1.63 electrons, and the two across it 1.92 each on average. These counts move charge from anions to cations, so they compare only between sites with like neighbours, and to about 0.03 electron. In our tests such counts followed large changes of a gradient, but not always those of about 10%."]}, "run_times": {"this_property": ["r²SCAN+rVV10 single point with electric field gradients (12 atoms, 196 k-points): 17 s on 16 vCPUs (Intel Xeon).", "r²SCAN+rVV10 single point (12 atoms, 196 k-points): 18 s on 16 vCPUs (Intel Xeon).", "Together these used 9.3 vCPU-minutes."]}}